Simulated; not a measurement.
{"material": "amorphous Be₀.₅Hf₀.₅O₀.₉₁N₀.₃₉ on monolayer MoS₂", "family": "amorphous insulators on monolayer channels", "design": {"channel": "MoS2", "host": "Hf", "guest": "Be", "share": 0.5, "nitrogen": 0.3}, "what": "one cell of amorphous Be₀.₅Hf₀.₅O₀.₉₁N₀.₃₉", "formula": "Be26Hf26N20O48", "method": "Quenched from the melt with the learned potential PET-MAD, which also gave the vibrations, and relaxed with its cell in r²SCAN (our DFT code). The gap with vibrations is from one snapshot, so its difference from the gap at rest is noisy. A gap is at Γ. It passes over one filled level for every 20 anions, and up to as many empty ones that are spread over fewer than ten atoms. The optical permittivity is from r²SCAN in VASP.", "check_against_measurements": {"summary": "This method failed its check, against 20 barriers for holes by photoemission on MoS₂ and WS₂ of one or more layers. A change of insulator was 1.31 eV off (root mean square), where 0.5 was allowed and predicting no change gives 1.28. The values were 1.0 eV off, and the worst, one each of TiO₂ and ZnO, 2.5 eV. Three changes of channel on silica were 0.95 eV off, against 0.57. Six conduction edges by internal photoemission were from 0.4 eV too low to 1.4 eV too high. These figures are from before hydrogen was tethered to the anions in the melt. The channel's gap, which the barrier for electrons subtracts, is unchecked, as are the density, the permittivity and the bonds.", "properties": {}}, "caveats": ["By our own rule, a cell is partly crystallised if its cations' strongest Bragg peak is over half a perfect crystal's. Glassy ones have 0.15 to 0.4 of it, and some lie between.", "The hybrid's gaps of these glasses can miss those of real films by about 2 eV either way. Silica's is 9.9 eV against a measured 8.9 (Afanas'ev and Stesmans, 2000)."], "quench_ps": 14.4, "partly_crystallised": false, "density_g_cm3": 7.072, "optical_permittivity_zz": 4.308, "gap_ev": {"r2scan": 3.425, "hse06": 4.26, "dielectric_dependent_pbe0": 4.861, "dielectric_dependent_pbe0_with_vibrations": 4.538}, "cations": {"Be": {"anions_around": 3.269, "median_bond_angstrom": 1.61}, "Hf": {"anions_around": 6.038, "median_bond_angstrom": 2.134}}, "largest_force_left_ev_angstrom": 0.039, "structure_from_learned_potential": {"lattice_angstrom": [[11.156, 0.0, 0.0], [0.0, 11.156, 0.0], [0.0, 0.0, 11.156]], "sites_fractional": [["O", 0.6513, 0.0169, 0.9966], ["Be", 0.0818, 0.8559, 0.8024], ["O", 0.197, 0.7846, 0.166], ["O", 0.5288, 0.5122, 0.7342], ["Be", 0.287, 0.9671, 0.2859], ["O", 0.9474, 0.1605, 0.3657], ["Be", 0.9887, 0.1922, 0.5957], ["Hf", 0.554, 0.0054, 0.7108], ["O", 0.4818, 0.6521, 0.1131], ["Be", 0.0486, 0.3214, 0.1378], ["Hf", 0.2435, 0.3384, 0.589], ["O", 0.255, 0.0761, 0.9027], ["N", 0.2191, 0.5635, 0.3083], ["Hf", 0.2215, 0.6824, 0.7093], ["O", 0.0272, 0.9564, 0.3866], ["N", 0.9993, 0.0517, 0.6221], ["N", 0.261, 0.9821, 0.4367], ["O", 0.8364, 0.1539, 0.8735], ["Hf", 0.2509, 0.1426, 0.0696], ["Be", 0.6455, 0.1957, 0.2279], ["O", 0.9188, 0.2389, 0.1145], ["O", 0.8472, 0.8395, 0.763], ["O", 0.7865, 0.5823, 0.1915], ["O", 0.5001, 0.0611, 0.4703], ["O", 0.5797, 0.6399, 0.8962], ["Be", 0.5045, 0.5615, 0.2125], ["Hf", 0.479, 0.3393, 0.0625], ["Hf", 0.5229, 0.4569, 0.5636], ["Be", 0.5756, 0.1326, 0.9834], ["Be", 0.6826, 0.3194, 0.3858], ["O", 0.114, 0.4507, 0.5043], ["Hf", 0.1728, 0.0626, 0.7445], ["N", 0.6824, 0.7937, 0.0429], ["Be", 0.4077, 0.4435, 0.7701], ["Hf", 0.8135, 0.4122, 0.1234], ["O", 0.3771, 0.7262, 0.768], ["N", 0.6137, 0.8615, 0.6038], ["Be", 0.3679, 0.0397, 0.53], ["N", 0.1765, 0.0386, 0.205], ["Hf", 0.3464, 0.6415, 0.4179], ["O", 0.0205, 0.6919, 0.0305], ["N", 0.2144, 0.7048, 0.5232], ["O", 0.4975, 0.6411, 0.547], ["Hf", 0.8017, 0.7759, 0.5789], ["N", 0.7154, 0.7239, 0.426], ["Hf", 0.8439, 0.7116, 0.0755], ["O", 0.1144, 0.3057, 0.2792], ["Be", 0.5705, 0.6934, 0.4228], ["N", 0.5354, 0.8761, 0.8363], ["Be", 0.8811, 0.2352, 0.9725], ["Be", 0.8151, 0.704, 0.8002], ["O", 0.914, 0.5208, 0.4278], ["O", 0.6083, 0.9094, 0.2637], ["O", 0.9816, 0.7528, 0.5339], ["N", 0.797, 0.3412, 0.2935], ["Hf", 0.1278, 0.8804, 0.5299], ["Be", 0.362, 0.6488, 0.0323], ["O", 0.3395, 0.2606, 0.1703], ["O", 0.2719, 0.4993, 0.7283], ["O", 0.5598, 0.5723, 0.3388], ["O", 0.8542, 0.3703, 0.9439], ["O", 0.0739, 0.7183, 0.8081], ["Be", 0.6213, 0.8895, 0.9491], ["Hf", 0.6862, 0.4966, 0.8531], ["O", 0.7505, 0.1055, 0.2439], ["N", 0.3172, 0.234, 0.4238], ["O", 0.6441, 0.4435, 0.0256], ["Hf", 0.0504, 0.8801, 0.2209], ["Hf", 0.1313, 0.603, 0.1444], ["O", 0.4234, 0.3307, 0.6579], ["Be", 0.3082, 0.8396, 0.1081], ["Be", 0.4628, 0.1852, 0.4076], ["Be", 0.0186, 0.6357, 0.9023], ["N", 0.7352, 0.6465, 0.6943], ["O", 0.016, 0.7081, 0.2823], ["O", 0.8062, 0.9618, 0.4771], ["O", 0.0993, 0.2329, 0.5198], ["Hf", 0.6365, 0.9381, 0.4409], ["O", 0.6185, 0.2265, 0.0958], ["O", 0.3666, 0.4627, 0.4653], ["Be", 0.5826, 0.6921, 0.0233], ["Hf", 0.8805, 0.0166, 0.7613], ["O", 0.0517, 0.4978, 0.8693], ["Be", 0.9216, 0.0338, 0.4472], ["Hf", 0.2093, 0.4144, 0.9053], ["O", 0.0379, 0.9777, 0.8525], ["N", 0.8441, 0.6044, 0.9071], ["O", 0.8913, 0.2924, 0.5767], ["Hf", 0.3878, 0.2001, 0.8157], ["O", 0.4395, 0.4434, 0.2055], ["N", 0.6852, 0.4107, 0.4998], ["N", 0.3971, 0.3725, 0.899], ["O", 0.3809, 0.9198, 0.1963], ["N", 0.3755, 0.0636, 0.6786], ["O", 0.5754, 0.1664, 0.8353], ["O", 0.7178, 0.3434, 0.7417], ["N", 0.255, 0.5499, 0.0233], ["Be", 0.4082, 0.8167, 0.872], ["Be", 0.7117, 0.2004, 0.786], ["Be", 0.7668, 0.3508, 0.6113], ["Hf", 0.7321, 0.955, 0.1413], ["N", 0.2065, 0.255, 0.7498], ["O", 0.4309, 0.1566, 0.0001], ["O", 0.7219, 0.0854, 0.6915], ["O", 0.1428, 0.2848, 0.0289], ["N", 0.8971, 0.8855, 0.1328], ["N", 0.1841, 0.8789, 0.6993], ["O", 0.5748, 0.2419, 0.3423], ["Be", 0.4834, 0.8538, 0.2572], ["Be", 0.8594, 0.1958, 0.2506], ["O", 0.4618, 0.7771, 0.3695], ["Hf", 0.0682, 0.6186, 0.4307], ["Be", 0.9236, 0.4773, 0.8996], ["Hf", 0.7458, 0.5534, 0.3709], ["Hf", 0.1529, 0.1286, 0.371], ["Hf", 0.5598, 0.7141, 0.7194], ["Hf", 0.9732, 0.3456, 0.421], ["Hf", 0.2936, 0.3787, 0.3026], ["O", 0.9988, 0.4593, 0.1388], ["O", 0.348, 0.7863, 0.9895]]}, "structure_after_r2scan": {"lattice_angstrom": [[11.079, 0.037, 0.015], [0.037, 11.209, 0.062], [0.015, 0.062, 11.199]], "sites_fractional": [["O", 0.6487, 0.0167, 0.9927], ["Be", 0.0856, 0.852, 0.8073], ["O", 0.1973, 0.7846, 0.1631], ["O", 0.529, 0.511, 0.7371], ["Be", 0.2873, 0.9669, 0.2882], ["O", 0.9481, 0.1626, 0.3549], ["Be", 0.9873, 0.1861, 0.5941], ["Hf", 0.5567, 0.005, 0.7093], ["O", 0.4837, 0.6527, 0.1145], ["Be", 0.0495, 0.3266, 0.1363], ["Hf", 0.2418, 0.336, 0.5895], ["O", 0.255, 0.0776, 0.9076], ["N", 0.2206, 0.5659, 0.3097], ["Hf", 0.2205, 0.6826, 0.7087], ["O", 0.0244, 0.9582, 0.3836], ["N", 0.0071, 0.0511, 0.637], ["N", 0.2593, 0.9826, 0.4383], ["O", 0.839, 0.1554, 0.8762], ["Hf", 0.2516, 0.1456, 0.0714], ["Be", 0.6463, 0.1941, 0.225], ["O", 0.9194, 0.2455, 0.1122], ["O", 0.8451, 0.8386, 0.7649], ["O", 0.7824, 0.5827, 0.1915], ["O", 0.4993, 0.0568, 0.472], ["O", 0.5812, 0.6402, 0.8976], ["Be", 0.5059, 0.5612, 0.2135], ["Hf", 0.4783, 0.34, 0.0631], ["Hf", 0.5224, 0.456, 0.5667], ["Be", 0.5753, 0.1345, 0.9809], ["Be", 0.6808, 0.3176, 0.3842], ["O", 0.1128, 0.4486, 0.5036], ["Hf", 0.1733, 0.0586, 0.7504], ["N", 0.6842, 0.795, 0.04], ["Be", 0.4071, 0.4415, 0.7698], ["Hf", 0.8113, 0.4155, 0.1216], ["O", 0.3763, 0.7238, 0.7705], ["N", 0.6186, 0.8592, 0.608], ["Be", 0.3664, 0.0367, 0.5325], ["N", 0.1788, 0.0395, 0.2058], ["Hf", 0.3478, 0.6428, 0.419], ["O", 0.0211, 0.6942, 0.0303], ["N", 0.2139, 0.7064, 0.5227], ["O", 0.498, 0.6403, 0.5499], ["Hf", 0.7996, 0.7712, 0.5836], ["N", 0.7158, 0.7211, 0.4293], ["Hf", 0.844, 0.7131, 0.0782], ["O", 0.1146, 0.3101, 0.2777], ["Be", 0.5705, 0.6912, 0.4269], ["N", 0.5339, 0.8765, 0.8347], ["Be", 0.8816, 0.2398, 0.9711], ["Be", 0.8152, 0.7045, 0.8046], ["O", 0.9135, 0.5203, 0.4261], ["O", 0.6097, 0.9097, 0.2596], ["O", 0.9812, 0.7535, 0.5351], ["N", 0.7946, 0.3438, 0.2915], ["Hf", 0.123, 0.8845, 0.5342], ["Be", 0.3649, 0.65, 0.0321], ["O", 0.3394, 0.2627, 0.1717], ["O", 0.2714, 0.4988, 0.7289], ["O", 0.5564, 0.5761, 0.3407], ["O", 0.8506, 0.3733, 0.941], ["O", 0.0736, 0.716, 0.8089], ["Be", 0.6204, 0.8905, 0.947], ["Hf", 0.6873, 0.4964, 0.8515], ["O", 0.7559, 0.1075, 0.2353], ["N", 0.3191, 0.2345, 0.4244], ["O", 0.642, 0.4451, 0.0264], ["Hf", 0.0515, 0.8802, 0.2199], ["Hf", 0.1317, 0.605, 0.1442], ["O", 0.423, 0.331, 0.6606], ["Be", 0.3097, 0.8399, 0.1076], ["Be", 0.4642, 0.1818, 0.4086], ["Be", 0.015, 0.6366, 0.9038], ["N", 0.737, 0.6422, 0.699], ["O", 0.0161, 0.7091, 0.2828], ["O", 0.7986, 0.9708, 0.4612], ["O", 0.0973, 0.2295, 0.517], ["Hf", 0.6313, 0.9293, 0.4391], ["O", 0.6191, 0.2258, 0.0934], ["O", 0.3667, 0.4643, 0.4673], ["Be", 0.5847, 0.6919, 0.0235], ["Hf", 0.8843, 0.0147, 0.7701], ["O", 0.0507, 0.4996, 0.87], ["Be", 0.9073, 0.0344, 0.4078], ["Hf", 0.2096, 0.4185, 0.9066], ["O", 0.0403, 0.9694, 0.862], ["N", 0.845, 0.6059, 0.9117], ["O", 0.8885, 0.2858, 0.5715], ["Hf", 0.3873, 0.1996, 0.8162], ["O", 0.4444, 0.4422, 0.2085], ["N", 0.6831, 0.4075, 0.4979], ["N", 0.3963, 0.3709, 0.8992], ["O", 0.3806, 0.9153, 0.1991], ["N", 0.3752, 0.0628, 0.6797], ["O", 0.5762, 0.1668, 0.8343], ["O", 0.7178, 0.3415, 0.7394], ["N", 0.2573, 0.551, 0.0246], ["Be", 0.4059, 0.8174, 0.8704], ["Be", 0.714, 0.1988, 0.7857], ["Be", 0.765, 0.3454, 0.6089], ["Hf", 0.7315, 0.958, 0.1375], ["N", 0.2056, 0.2522, 0.7486], ["O", 0.4313, 0.1586, 0.0015], ["O", 0.7265, 0.0841, 0.6946], ["O", 0.1434, 0.2886, 0.0287], ["N", 0.8969, 0.8853, 0.1337], ["N", 0.1859, 0.8761, 0.701], ["O", 0.5765, 0.2359, 0.3404], ["Be", 0.4857, 0.8517, 0.2581], ["Be", 0.8601, 0.2021, 0.2431], ["O", 0.4673, 0.7825, 0.3766], ["Hf", 0.0678, 0.6194, 0.4316], ["Be", 0.9226, 0.4795, 0.9014], ["Hf", 0.7441, 0.5524, 0.37], ["Hf", 0.1535, 0.1304, 0.369], ["Hf", 0.5581, 0.713, 0.7222], ["Hf", 0.9725, 0.3458, 0.4201], ["Hf", 0.296, 0.3803, 0.3047], ["O", 0.9986, 0.4634, 0.1361], ["O", 0.3501, 0.7869, 0.9899]]}, "run_times": ["r²SCAN and HSE06 on the channel in our DFT code, 2 runs (3 to 12 atoms): 8 to 30 s each on 16 vCPUs (AMD EPYC, Intel Xeon).", "melt, quench and vibrations of the glass with PET-MAD, 6 runs (120 atoms): 2,384 to 2,789 s each on 4 vCPUs (AMD EPYC).", "r²SCAN relaxation of the glass in our DFT code, 6 runs (120 atoms): 161 to 2,088 s each on 16 vCPUs (AMD EPYC, Intel Xeon).", "levels of the glass in our DFT code, once with HSE06 and twice with dielectric-dependent PBE0, 6 runs (120 atoms): 482 to 999 s each on 16 vCPUs (AMD EPYC, Intel Xeon).", "melt and quench of the film with PET-MAD, 16 runs (145 atoms): 2,393 to 2,933 s each on 4 vCPUs (AMD EPYC).", "relaxation of the sheet on the film with PET-MAD and D3, 16 runs (181 atoms): 491 to 1,113 s each on 4 vCPUs (AMD EPYC).", "r²SCAN+rVV10 relaxation of the stack in our DFT code, 16 runs (181 atoms): 78 to 226 s each on 16 vCPUs (AMD EPYC, Intel Xeon)."]}